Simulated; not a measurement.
{"formula": "AcPdSb", "space_group": "P6_3/mmc", "property": "relaxed structure and formation energy", "method": {"name": "r²SCAN+rVV10", "program": "dft", "known_error": "On compounds with a large volume per atom in our tests, it missed measured formation enthalpies by 0.06 eV per atom and volumes by 1.7% on average."}, "notes": ["A learned potential took the relaxation's first steps, and DFT finished it. No distortion of lower symmetry was looked for, except any that an order of spins or orbitals brings, so the crystal may be unstable against one.", "The values with spin–orbit coupling rest on a further run, with no atom moved. All the others leave it out.", "The hull is built from a list of measured and predicted phases of these elements, in the same method. Most of those were relaxed by a learned potential and then loosely by DFT, which in a few left the potential's cell as it was.", "In our tests the cohesive energies of 22 transition metals missed by 0.4 eV per atom on average, and a compound carries its elements' errors in proportion.", "The states at the Fermi level are averaged over about 0.1 eV.", "The formation energy is relative to fcc Ac, fcc Pd (ferromagnetic in r²SCAN+rVV10, unlike the real metal; the moments lower that metal by about 10 meV per Pd atom) and rhombohedral Sb.", "Actinium has no stable isotope, so this crystal is radioactive."], "structure": {"cell": {"a": 4.673, "c": 8.599}, "sites": [["Ac", "2a", 0, 0, 0], ["Pd", "2c", "1/3", "2/3", 0.25], ["Sb", "2d", "1/3", "2/3", 0.75]], "relaxed_in": "r²SCAN+rVV10", "before_relaxation": {"source": "a calculated one from the Alexandria database", "space_group": "P6_3/mmc", "cell": {"a": 4.711, "c": 8.624}, "sites": [["Ac", "2a", 0, 0, 0], ["Pd", "2c", "1/3", "2/3", 0.25], ["Sb", "2d", "1/3", "2/3", 0.75]]}}, "values": {"formation_energy_eV_per_atom": -1.252, "energy_above_hull_meV_per_atom": 0, "cohesive_energy_eV_per_atom": 4.94, "band_gap_eV": 0.0, "states_at_fermi_level_per_eV_per_atom": 0.13, "unenhanced_sommerfeld_coefficient_mJ_per_K2_per_mol_of_atoms": 0.3, "density_g_per_cm3": 9.3, "volume_Å3_per_atom": 27.11, "magnetic_order": "none", "formation_energy_with_spin_orbit_eV_per_atom": -1.248, "band_gap_with_spin_orbit_eV": 0.0, "states_at_fermi_level_with_spin_orbit_per_eV_per_atom": 0.14, "dimensions_of_bonding": 3, "is_polar": false, "nearest_neighbours_Å": {"Pd–Sb": 2.7, "Ac–Pd": 3.45}, "neighbours": {"Ac": "6 Pd at 3.45 Å and 6 Sb at 3.45 Å", "Pd": "3 Sb at 2.70 Å and 6 Ac at 3.45 Å", "Sb": "3 Pd at 2.70 Å and 6 Ac at 3.45 Å"}, "lowest_mixture_of_other_formulas": [{"formula": "AcSb", "space_group": "Fm-3m", "share_of_atoms": 0.407, "formation_energy_eV_per_atom": -1.499, "structure_is_by_analogy": true}, {"formula": "Ac4Pd12Sb", "space_group": "Im-3m", "share_of_atoms": 0.315, "formation_energy_eV_per_atom": -0.841, "structure_is_by_analogy": true}, {"formula": "AcPd2Sb2", "space_group": "P4/nmm", "share_of_atoms": 0.278, "formation_energy_eV_per_atom": -0.978, "structure_is_by_analogy": true}], "energy_above_that_mixture_meV_per_atom": -105}, "notes_on_the_results": {"notes": ["Learned potentials relaxed some other structures of this formula and put them higher, and DFT didn't calculate them. The nearest is in space group F-43m, and is estimated to lie about 120 meV per atom higher.", "The relaxed crystal is itself among the listed phases, one built by analogy with a form of LaPdSb.", "No lower state came from starting with parallel spins.", "It has no gap, as the valence and conduction bands overlap, by at least 0.52 eV.", "With spin–orbit coupling it has no gap, as the valence and conduction bands overlap by at least 0.44 eV. Without it there is none, as they overlap by at least 0.52 eV. The two overlaps come from different k-points, so a change in them needn't all be the coupling's."]}, "run_times": {"relaxation_and_ground_state": ["The learned potential PET-MAD, first guess at the structure, which DFT may not use (6 atoms): 19 s on 4 vCPUs (Intel Xeon).", "r²SCAN+rVV10 single point, 5 runs (6 atoms): from 12 s (256 k-points, light settings) to 43 s (256 k-points, spin-polarised, light settings) on 4 vCPUs (Intel Xeon), summing to 2.4 min.", "r²SCAN+rVV10 relaxation (6 atoms, 320 k-points, 5 steps): 2.0 min on 4 vCPUs (Intel Xeon).", "r²SCAN+rVV10 single point with band energies, 2 runs (6 atoms, 405 k-points): 10 s (bands at 372 k-points) and 14 s (bands at 128 k-points) on 16 vCPUs.", "r²SCAN+rVV10 single point with band energies (6 atoms, 405 k-points, bands at 8 k-points): 27 s on 4 vCPUs (Intel Xeon).", "r²SCAN+rVV10 single point with density of states (6 atoms, 144 k-points, 1,152-point k-mesh for the density of states): 34 s on 4 vCPUs (Intel Xeon).", "r²SCAN+rVV10+SOC single point with density of states (6 atoms, 144 k-points, 1,152-point k-mesh for the density of states): 1.9 min on 16 vCPUs (Intel Xeon).", "r²SCAN+rVV10+SOC single point with band energies (6 atoms, 144 k-points, bands at 10 k-points): 13 s on 16 vCPUs (AMD EPYC).", "Together these used 63 vCPU-minutes."]}}